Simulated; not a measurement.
{"formula": "CaAg2GeSe4", "space_group": "Pmn2_1", "property": "band gap", "method": {"name": "HSE06, without phonons or spin–orbit coupling, but for the values that name the coupling", "program": "dft", "known_error": "In our tests on 80 compounds of Cu or Ag, HSE06 missed the measured gap by 0.35 eV on average, and was usually too narrow."}, "values": {"band_gap_eV": 1.89, "gap_type": "direct", "valence_top_at": "Γ", "conduction_bottom_at": "Γ", "least_direct_gap_eV": 1.89, "band_gap_with_spin_orbit_eV": 1.86}, "structure": {"cell": {"a": 8.954, "b": 7.147, "c": 6.725}, "sites": [["Ag", "4b", 0.2394, 0.2105, 0], ["Ca", "2a", 0, 0.3252, 0.442], ["Ge", "2a", 0, 0.6926, 0.988], ["Se", "2a", 0, 0.3779, 0.8753], ["Se", "2a", 0, 0.7106, 0.3391], ["Se", "4b", 0.215, 0.8502, 0.8775]], "relaxed_in": "r²SCAN+rVV10", "starting_structure": "a calculated one from the Alexandria database"}, "ground_state": {"method": "r²SCAN+rVV10", "program": "dft", "energy_above_hull_meV_per_atom": 79, "band_gap_eV": 1.31, "magnetic_order": "none"}, "notes_on_the_results": {"notes": ["The gap with spin–orbit coupling is HSE06's, less the 0.03 eV that the coupling takes from the gap in r²SCAN on this structure."]}, "run_times": {"this_property": ["HSE06 single point with band energies (16 atoms, 32 k-points, bands at 1 k-point): 26 s on 32 vCPUs (AMD EPYC).", "r²SCAN single point, 2 runs (16 atoms): 17 s (24 k-points) and 37 s (96 k-points) on 4 vCPUs (AMD EPYC).", "r²SCAN single point with band energies (16 atoms, 24 k-points, bands at 54 k-points): 17 s on 16 vCPUs (AMD EPYC).", "r²SCAN single point with band energies (16 atoms, 24 k-points, bands at 16 k-points): 35 s on 4 vCPUs (AMD EPYC).", "r²SCAN+SOC single point with band energies (16 atoms, 24 k-points, with a search for the band edges over many further k-points): 1.8 min on 16 vCPUs (AMD EPYC).", "Together these used 53 vCPU-minutes.", "Of these, the runs added for a study of the band edges with spin–orbit coupling (methods run: r²SCAN, r²SCAN+SOC) used 40 vCPU-minutes.", "A calculation may also rest on runs that weren't added for it."]}}